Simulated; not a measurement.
{"formula": "Ba2UPuO6", "space_group": "I4/m", "property": "magnetic ground state among collinear orders", "method": {"name": "r²SCAN+U (U = 1 eV on uranium)", "program": "dft", "known_error": "On oxides and halides of Ce and uranium we have tested it on only two measured magnets, which are too few to give its error."}, "notes": ["The moments are spins alone, and a site's is that within a sphere whose radius is about 0.4 of its atom's shortest bond.", "A label such as O1 counts that element's sites, in the structure's order.", "The values with spin–orbit coupling rest on a further run, with no atom moved and the spins started along c. All the others leave it out. A small change in an actinide's spin doesn't show that the coupling matters little.", "A partly filled 5f shell has several states in r²SCAN, and a calculation can end in one that is up to 0.1 eV per atom above the lowest, with another gap and another ranking of the magnetic orders.", "The moments on uranium and plutonium are the spins alone, without the orbital moment, which opposes the spin and is usually as large or larger. The real moments on uranium and plutonium, and their order, may be quite different, or they may vanish. With five 5f electrons plutonium's real moment is about 1 μB at most, and with six it is zero, so a larger spin here doesn't mean a larger real moment.", "r²SCAN puts the filled 5f levels of plutonium too high and the empty ones too low, so the real gap may be much wider than r²SCAN's, as it was by 1.5 to 2 eV in our tests of three dioxides.", "The ground state's two gaps alone don't show whether spin–orbit coupling has inverted the bands.", "With spin–orbit coupling a gap in r²SCAN+U is usually too narrow, unless the bands are inverted, so it needn't be nearer the real one than the gap without."], "caution": "Some of these results are doubtful; see the notes after them.", "structure": {"cell": {"a": 6.189, "c": 8.942}, "sites": [["Ba", "4d", 0, 0.5, 0.25], ["U", "2a", 0, 0, 0], ["Pu", "2b", 0, 0, 0.5], ["O", "4e", 0, 0, 0.2422], ["O", "8h", 0.1795, 0.3002, 0]], "relaxed_in": "r²SCAN+U (U = 1 eV on uranium)", "starting_structure": "a calculated one from the Alexandria database"}, "values": {"magnetic_order": "ferromagnetic", "kind_of_order_is_decided_in_this_method": false, "net_moment_μB_per_formula_unit": 6.0, "magnetisation_T": 0.41, "site_moments_μB": {"U": 0.98, "Pu": 4.27, "O1": -0.04, "O2": -0.04}, "with_spin_orbit": {"sizes_of_spin_moments_μB": {"U": 0.92, "Pu": 4.09}, "net_spin_moment_μB_per_formula_unit": 5.78}, "without_it_on_the_same_k_points": {"sizes_of_spin_moments_μB": {"U": 0.98, "Pu": 4.27}, "net_spin_moment_μB_per_formula_unit": 6.0}, "list_of_orders_from_another_structure_or_filling": [{"order": "parallel spins", "energy_meV_per_magnetic_atom": 0}, {"order": "spins opposed in none of the Pu–U pairs at 4.37 Å, none at 4.38 Å and all at 4.47 Å", "energy_meV_per_magnetic_atom": 0.4}, {"order": "spins opposed in all of the Pu–U pairs at 4.37 Å, none at 4.38 Å and none at 4.47 Å", "energy_meV_per_magnetic_atom": 2.1}, {"order": "spins opposed in all of the Pu–U pairs at 4.37 Å, none at 4.38 Å and all at 4.47 Å", "energy_meV_per_magnetic_atom": 2.3}, {"order": "Pu opposed to U (spins opposed in all of the Pu–U pairs at 4.37 Å, all at 4.38 Å and all at 4.47 Å)", "energy_meV_per_magnetic_atom": 16.3}]}, "ground_state": {"method": "r²SCAN+U", "program": "dft", "energy_above_hull_meV_per_atom": 0}, "notes_on_the_results": {"notes": ["Opposed spins lay about as low or lower in the rougher runs, and that order may not have been relaxed in the structure by which parallel spins then gained, so the kind of order isn't decided.", "By their coarse meshes of k-points, the list's energies can be several meV off.", "The runs in the list of orders had another structure, spin state or filling of the orbitals than the ground state, so their energies don't measure the coupling of its spins.", "One compound that might be among its lowest competing phases, Ba₁₇U₁₁O₄₂ (from the Materials Project, space group P-1, with 70 atoms in its primitive cell), went uncalculated, so the energy above the hull may be too low.", "Learned potentials relaxed some other structures of this formula and put them higher, and DFT didn't calculate them, so one may still be lower.", "The pairs that O bridges at over 140° are Pu–O–U at 4.38 Å (153°) and 4.47 Å (180°).", "This is the lowest state found from 19 collinear starts. The list's distances and energies, per U or Pu atom, are from rougher runs with fewer k-points, on one structure close to the final one. With the two compared states relaxed and with the full k-points, the best other state (spins opposed in none of the pairs at 4.37 Å, all at 4.38 Å and none at 4.47 Å) lies 2.0 meV per U or Pu atom higher. The list leaves out further states, from +7.9 up.", "Parallel spins gain 157 meV per U or Pu atom on leaving the crystal's symmetry, under which the electrons share a degenerate level's orbitals equally. That comes from filling some of those orbitals rather than others, together with the distortion, and mostly from the filling if the atoms hardly move.", "Spin–orbit coupling, which the search of orders leaves out, splits an f shell's levels by itself, so the real crystal may gain nothing by distorting.", "A distortion to a lower symmetry strains the crystal by up to 0.2% and shifts atoms by up to 0.01 Å, which is averaged out in the structure that is given. Before that averaging, Pu has 6 O (2 at 2.30, 2 at 2.32 and 2 at 2.35 Å).", "The electrons with a U may settle in several states, and this is the lowest that a search found in this cell. A run that starts from free atoms' orbitals, with high parallel spins, ends instead in a metal. That lies 86 meV per atom above the lowest state that a search of the orbitals finds, with both on a starting guess that a learned potential had relaxed and DFT hadn't."]}}